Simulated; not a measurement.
{"formula": "Sc4Ir3Ag", "space_group": "R-3m", "property": "Bader charges", "method": {"name": "r²SCAN, with Bader's analysis of the density", "program": "our DFT code", "known_error": "In our tests on over 100 crystals, our DFT code's and VASP's mean charges of an element differed by 0.01 e in the median, and by about 0.3 e at most, in perchlorates, where our DFT code's match a calculation with all the electrons."}, "notes": ["Sites are numbered by element in the order of the structure's list, and are given only where an element's atoms differ by 0.05 e or more.", "A Bader charge is not an oxidation state: in a salt it's usually smaller, and in an alloy it also counts how the atoms share the space.", "Our own script averages the atoms' charges, and gives any maximum of the density on a bond between two like atoms of a non-metal or metalloid to those atoms.", "Electrons between the atoms, as in an electride, count as an atom's unless the density has a maximum there.", "The values leave out spin–orbit coupling."], "values": {"mean_charges_e": {"Sc": 1.61, "Ir": -1.87, "Ag": -0.83}, "charges_of_unlike_sites_e": {"Ir1": -1.74, "Ir2": -1.94}, "mean_basin_volumes_Å3": {"Sc": 10.0, "Ir": 25.7, "Ag": 20.8}}, "structure": {"cell": {"a": 4.597, "c": 22.624}, "sites": [["Sc", "6c", 0, 0, 0.1219], ["Sc", "6c", 0, 0, 0.3727], ["Ir", "3a", 0, 0, 0], ["Ir", "6c", 0, 0, 0.25], ["Ag", "3b", 0, 0, 0.5]], "relaxed_in": "r²SCAN", "starting_structure": "a calculated one from the Alexandria database"}, "ground_state": {"method": "r²SCAN", "program": "our DFT code", "energy_above_hull_meV_per_atom": 18, "magnetic_order": "none"}, "notes_on_the_results": {"notes": ["The remaining notes are on the crystal's structure and ground state.", "The crystal lies 18 meV per atom above another structure of this formula, one built by analogy with a form of Sc₄OsIr₃, in space group P4/mmm."]}, "run_times": {"this_property": ["Our DFT code, r²SCAN single point with Bader charges (8 atoms, 864 k-points): 35 s on 4 vCPUs (Intel Xeon)."]}}